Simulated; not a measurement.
{"formula": "HgP2", "space_group": "P-3m1", "property": "effective masses", "method": {"name": "r²SCAN+rVV10 without spin–orbit coupling or phonons, as the bare bands' conductivity masses, averaged over each edge's carriers at 300 K", "program": "The DFT code and BoltzTraP2 26.3.1", "known_error": "In our tests on two lead chalcogenides, of whose gaps spin–orbit coupling takes much, masses without it were about four times the measured ones or more."}, "notes": ["A carrier's mass is the harmonic mean over directions.", "The distance to the next band is the least at one k-point, among the states within 0.1 eV of the edge."], "caution": "Some of these results are doubtful; see the notes after them.", "values": {"electron_mass_mₑ": 0.12, "electron_masses_by_direction_mₑ": {"in the ab plane": 0.092, "along c": 0.35}, "electron_density_of_states_mass_mₑ": 0.5, "effective_density_of_conduction_states_at_300_K_per_cm3": 8.7e+18, "conduction_bottom_at": "M", "distance_to_the_next_conduction_band_eV": 0.66, "hole_mass_mₑ": 0.23, "hole_masses_by_direction_mₑ": {"in the ab plane": 0.27, "along c": 0.17}, "hole_density_of_states_mass_mₑ": 0.38, "effective_density_of_valence_states_at_300_K_per_cm3": 6e+18, "valence_top_at": "K", "distance_to_the_next_valence_band_eV": 2.93}, "structure": {"cell": {"a": 3.263, "c": 7.433}, "sites": [["Hg", "1a", 0, 0, 0], ["P", "2d", "1/3", "2/3", 0.4174]], "relaxed_in": "r²SCAN+rVV10", "starting_structure": "a calculated one from the Alexandria database"}, "ground_state": {"method": "r²SCAN+rVV10", "program": "dft", "energy_above_hull_meV_per_atom": 43, "magnetic_order": "none"}, "notes_on_the_results": {"notes": ["Spin–orbit coupling, which is left out, takes much of HSE06's gap, so the real masses may be far from these, and even several times lighter.", "With spin–orbit coupling HSE06 leaves little or no gap, so the real crystal may be a semimetal without these band edges.", "The remaining notes are on the crystal's structure and ground state.", "Another structure of this formula, one built by analogy with a form of CdP₂, in space group Pna2_1, lies 39 meV per atom below the crystal.", "In r²SCAN+rVV10, a gap as narrow as this crystal's is often half the real one, or less."]}, "run_times": {"this_property": ["r²SCAN+rVV10 single point with band energies, 5 runs (3 atoms, 450 k-points): from 6 s (bands at 96 k-points) to 9 s (bands at 320 k-points) on 4 vCPUs (AMD EPYC), summing to 39 s.", "BoltzTraP2, band interpolation and Boltzmann transport (3 atoms, 2 bands, 595 irreducible k-points): 8 s on 4 vCPUs (AMD EPYC).", "Together these used 3.1 vCPU-minutes."]}}